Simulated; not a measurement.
{"formula": "Y3Mg3CuSn2", "space_group": "P-62m", "property": "electric field gradients and quadrupole couplings", "method": {"name": "r²SCAN", "program": "dft", "known_error": "In our tests on 74 crystals, 83 quadrupole couplings of various elements lay typically 10% from the measured ones, and within 25% four times in five, though small ones can be far off."}, "notes": ["The gradients are for atoms at rest. Vzz is the tensor's principal value of largest size. A coupling is the size of eQVzz/h, for the isotope's tabulated quadrupole moment Q (Stone, IAEA, INDC(NDS)-0833, 2021).", "Spin–orbit coupling is left out, which can move the gradients at and beside Sn. In our tests it moved some heavy elements' by next to nothing, and Bi's in Bi₂Se₃ by over half."], "caution": "Some of these results are doubtful; see the notes after them.", "structure": {"cell": {"a": 7.466, "c": 4.437}, "sites": [["Y", "3f", 0.4041, 0, 0], ["Mg", "3g", 0.7671, 0, 0.5], ["Cu", "1a", 0, 0, 0], ["Sn", "2d", "1/3", "2/3", 0.5]], "relaxed_in": "r²SCAN", "starting_structure": "a guess, made by putting other elements into another crystal's structure, and relaxing or resizing it with learned potentials"}, "values": {"sites": {"Y": {"Vzz_1e21_V_per_m2": -2.63, "asymmetry": 0.37}, "Mg": {"Vzz_1e21_V_per_m2": -0.64, "asymmetry": 0.76, "isotope": "25Mg", "quadrupole_coupling_size_MHz": 3.08, "highest_NQR_line_MHz": 0.848}, "Cu": {"Vzz_1e21_V_per_m2": 0.61, "asymmetry": 0.0, "Vzz_axis": "along c", "isotope": "63Cu", "quadrupole_coupling_size_MHz": 3.27, "highest_NQR_line_MHz": 1.63}, "Sn": {"Vzz_1e21_V_per_m2": -8.81, "asymmetry": 0.0}}}, "ground_state": {"method": "r²SCAN", "program": "dft", "energy_above_hull_meV_per_atom": 0, "magnetic_order": "none"}, "notes_on_the_results": {"notes": ["At Cu, a coarser mesh of k-points changes the gradient by 11%.", "By Löwdin's projections, Cu's d orbitals hold 9.76 electrons, and dxy + dx²−y² − (dxz + dyz)/2 − dz² is −0.02, with z along the axis of Vzz. These counts move charge from anions to cations, so they compare only between sites with like neighbours, and to about 0.03 electron. A positive imbalance makes Vzz more positive, but uneven p orbitals, which aren't counted, often outweigh it.", "At Y, Mg and Sn, a coarser mesh of k-points may change the gradient by up to a quarter, or by 0.04 × 10²¹ V/m² where it is small."]}, "run_times": {"this_property": ["r²SCAN single point with electric field gradients (9 atoms, 2,299 k-points): 22 s on 16 vCPUs (AMD EPYC).", "r²SCAN single point with electric field gradients (9 atoms, 1,134 k-points): 43 s on 4 vCPUs (AMD EPYC).", "r²SCAN single point (9 atoms, 539 k-points): 29 s on 4 vCPUs (AMD EPYC).", "Together these used 11 vCPU-minutes."]}}